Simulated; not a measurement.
{"formula": "NbBr5", "space_group": "P-1", "property": "relaxed structure and ground state", "method": {"name": "PBE", "program": "dft", "in_general": "The crystal is relaxed with density functional theory in a plane-wave PAW code, using PBE, a GGA functional, with spin. DFT starts from a learned potential's guess (PET-MAD or PET-OMat) where that lies near the starting structure, and from the starting structure too where the guess goes far. A few collinear magnetic orders are tried wherever a moment survives, and the relaxation keeps the starting symmetry unless such an order lowers it. All this is at 0 K, for perfectly ordered crystals, without zero-point energy, spin–orbit coupling, a Hubbard U or long-range dispersion forces."}, "caution": "Some of these results are doubtful; see the notes after them.", "values": {"volume_Å3_per_atom": 40.93, "density_g_per_cm3": 3.33, "formation_energy_eV_per_atom": -0.897, "band_gap_eV": 1.69, "least_direct_gap_eV": 1.69, "magnetic_order": "none"}, "structure": {"cell": {"a": 7.338, "b": 7.874, "c": 10.275, "alpha": 109.76, "beta": 90.37, "gamma": 116.5}, "sites": [["Nb", "2i", 0.0936, 0.2071, 0.2143], ["Br", "2i", 0.0786, 0.8323, 0.5875], ["Br", "2i", 0.1132, 0.6505, 0.8572], ["Br", "2i", 0.2173, 0.1694, 0.9591], ["Br", "2i", 0.2787, 0.0179, 0.2403], ["Br", "2i", 0.4028, 0.5411, 0.319]], "relaxed_in": "PBE", "starting_structure": "a measured one from the Crystallography Open Database", "before_relaxation": {"space_group": "P-1", "cell": {"a": 6.461, "b": 7.031, "c": 9.584, "alpha": 108.84, "beta": 90.89, "gamma": 116.16}, "sites": [["Nb", "2i", 0.1066, 0.2225, 0.2237], ["Br", "2i", 0.0778, 0.815, 0.5637], ["Br", "2i", 0.1233, 0.6183, 0.8526], ["Br", "2i", 0.2479, 0.1873, 0.9552], ["Br", "2i", 0.3074, 0.0057, 0.2482], ["Br", "2i", 0.4542, 0.5844, 0.3336]]}}, "measured": ["Measured at 215 K: a = 6.461 Å, b = 7.031 Å, c = 9.584 Å, α = 108.84°, β = 90.89° and γ = 116.16° (Tragl and Meyer, Zeitschrift für Kristallographie - New Crystal Structures 222, 161, 2007; COD 8102968). The relaxed volume is 35.2% larger. In the measured cell, the relaxed fractional coordinates put every atom within 0.33 Å of its measured place."], "notes_on_the_results": {"notes": ["Relaxed NbBr₅: space group P-1, 12 atoms in the primitive cell, 40.93 Å³ per atom, 3.33 g/cm³", "Neighbours: Nb has 6 Br at 2.44 to 2.74 Å [NbBr₆ octahedron, uneven bonds, angles 78 to 104°]. Br1 has 1 Nb at 2.44 Å. Br2 has 1 Nb at 2.48 Å. Br3 has 2 Nb at 2.74 Å (102° apart). Br4 has 1 Nb at 2.49 Å. Br5 has 1 Nb at 2.44 Å.", "The strongest bonds, judged by their lengths, form separate Nb₂Br₁₀ groups, and the shortest contact between those is Br–Br at 4.18 Å.", "Formation energy: −0.897 eV per atom, from bcc Nb (space group Im-3m) and solid Br₂ (space group Cmce).", "Magnetism: no moments survive from a start with parallel spins.", "Band gap (PBE): 1.69 eV, direct, at a point near k = (0.37, −0.45, 0.3). The valence bands are as high at the zone-boundary point k = (0.5, −0.5, 0.5), to within 0.01 eV. The conduction bands are as low at a point near k = (0.33, 0.2, −0.42), to within 0.01 eV. Here k is in the reciprocal axes of the conventional cell."], "on_the_method": {"caveats": ["Its layers, chains or molecules are all but unbound in this functional, so its volume probably depends on where the relaxation stopped."]}}, "run_times": {"this_calculation": ["PBE single point (12 atoms, 24 k-points, spin-polarised): 24 s on 4 vCPUs (AMD EPYC).", "PBE relaxation (12 atoms, 24 k-points, 13 steps): 38 s on 4 vCPUs (AMD EPYC).", "PBE relaxation, 2 runs (12 atoms, 2 steps): 5 s (3×3×3 k-mesh) and 5 s (90 k-points) on 16 vCPUs (AMD EPYC).", "PBE single point with band energies (12 atoms, 3×3×3 k-mesh, bands at 94 k-points): 11 s on 16 vCPUs (Intel Xeon).", "PBE single point with band energies, 2 runs (12 atoms, 3×3×3 k-mesh): 9 s (bands at 15 k-points) and 11 s (bands at 38 k-points) on 4 vCPUs (AMD EPYC).", "Together these used 11 vCPU-minutes."]}}